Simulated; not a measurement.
{"formula": "C12H16AgBF4N4O2", "space_group": "P-4", "property": "surface energy and band edges", "of": {"face": "(1 1 1)", "terminations": ["N (out of CN), with 2 H (out of CH2N) at 0.52 Å, half a plane of C at 0.71 Å, HF at 1.34 Å, H at 1.47 Å, C3H3 at 1.60 Å, half a plane of H at 1.81 Å and CH at 1.98 Å beneath it as cut", "half a plane of H, with 2 H at 0.76 Å, half a plane of C at 1.07 Å, CN (out of CH2N) at 1.25 Å, H at 1.44 Å, C (out of CN) at 1.77 Å and H at 2.18 Å beneath it as cut"]}, "method": {"name": "r²SCAN+rVV10 on a slab, with HSE06 for the band edges that are marked so", "program": "dft", "known_error": "In our tests on ten faces, ionisation energies were on average 0.4 eV off in HSE06 and 0.8 in r²SCAN, and up to 1.1 and 1.7 too low (MgO), and seven faces' affinities 0.3 and 0.4 eV off on average, and up to 0.9 and 1.2; the surface energy is untested."}, "notes": ["The band edges are the crystal's own, and leave out the face's states in the gap, which either side may hold.", "Layers, chains or molecules can stay where the learned potential left them, with forces under the limit, so the outer atoms' moves are unsure.", "The cut isn't flat, but goes round some atoms.", "The cut breaks 2.0 Ag–N (2.24 Å) bonds per nm², for the two new faces together.", "The slab's two sides differ, so its energy and stress are their means, and any pair of numbers is in the order of the terminations.", "The slab is bare and stoichiometric. A learned potential (PET-OMat) chose its cut and starting positions, from which r²SCAN+rVV10 relaxed it, with its middle held. A reconstruction may have been missed.", "The remaining notes are on the crystal's structure and ground state.", "r²SCAN+rVV10 puts Cu's and Ag's filled d levels too high, so such a compound's gap is typically 0.6 to 1.1 eV too narrow, and can close."], "values": {"mean_surface_energy_J_per_m2": 0.21, "ionisation_energy_eV": [6.99, 6.7], "electron_affinity_eV": [1.75, 1.46], "ionisation_energy_hse06_eV": [7.85, 7.56], "electron_affinity_hse06_eV": [1.25, 0.96], "empty_surface_states_below_conduction_bottom_eV": 0.37, "mean_tensile_surface_stress_averaged_over_directions_N_per_m": 0.1, "outer_atoms_move_out_from_slab_middle_A": [{"N": -0.05}, {"H": -0.02}]}, "structure": {"cell": {"a": 8.59, "c": 5.483}, "sites": [["Ag", "1a", 0, 0, 0], ["B", "1c", 0.5, 0.5, 0], ["C", "4h", 0.0979, 0.4077, 0.2218], ["C", "4h", 0.156, 0.2407, 0.5767], ["C", "4h", 0.2219, 0.3311, 0.3795], ["O", "2g", 0, 0.5, 0.3713], ["N", "4h", 0.1022, 0.1702, 0.7341], ["H", "4h", 0.0283, 0.3199, 0.1266], ["H", "4h", 0.1576, 0.4794, 0.0858], ["H", "4h", 0.2985, 0.4187, 0.4598], ["H", "4h", 0.2938, 0.2546, 0.2664], ["F", "4h", 0.3936, 0.4198, 0.8524]], "relaxed_in": "r²SCAN+rVV10", "starting_structure": "a measured one from the Crystallography Open Database", "slab": {"atoms": 200, "thickness_A": 20.4, "surface_cell": {"a": 10.19, "b": 10.19, "gamma": 73.2}}}, "ground_state": {"method": "r²SCAN+rVV10", "program": "dft", "energy_above_hull_meV_per_atom": 293, "magnetic_order": "none"}, "notes_on_the_results": {"notes": ["The remaining notes are on the crystal's structure and ground state.", "Its volume ends 12% smaller than in the measured structure from which it began. The calculation leaves out thermal and zero-point expansion."]}, "run_times": {"this_property": ["The learned potential PET-OMat, first guess at the structure, which DFT may not use (40 atoms): 15 s on 4 vCPUs (AMD EPYC).", "The learned potential PET-OMat, screening and relaxations of candidate slabs, 6 runs: from 2.7 min (at most 128 atoms, 1 face) to 12 min (at most 128 atoms, 7 faces) on 16 vCPUs, summing to 40 min.", "r²SCAN+rVV10 relaxation in a fixed cell, 6 runs (cell with vacuum): from 32 s (80 atoms, 4 k-points, 10 steps) to 91 s (80 atoms, 6 k-points, 19 steps) on 16 vCPUs (AMD EPYC), summing to 6.6 min.", "r²SCAN+rVV10 single point, 23 runs: from 6 s (40 atoms, 36 k-points) to 7.0 min (200 atoms, 42 k-points, cell with vacuum) on 16 vCPUs (AMD EPYC), summing to 28 min.", "r²SCAN+rVV10 single point, 2 runs (40 atoms): 32 s (32 k-points) and 41 s (24 k-points) on 4 vCPUs (Intel Xeon).", "r²SCAN+rVV10 single point with band energies, 3 runs (cell with vacuum): from 36 s (120 atoms, 9 k-points, bands at 11 k-points) to 1.7 min (200 atoms, 4 k-points, bands at 14 k-points) on 16 vCPUs (AMD EPYC), summing to 3.4 min.", "r²SCAN+rVV10 single point with band energies (40 atoms, 16 k-points, bands at 1 k-point): 22 s on 4 vCPUs (Intel Xeon).", "HSE06 single point with band energies (40 atoms, 16 k-points, bands at 1 k-point): 32 s on 16 vCPUs (AMD EPYC).", "HSE06 single point, 3 runs (cell with vacuum): from 34 s (80 atoms, 3 k-points) to 2.4 min (120 atoms, 4 k-points) on 16 vCPUs (AMD EPYC), summing to 3.6 min.", "Together these used 22 vCPU-hours.", "These runs were for 6 cuts of its faces together."]}}